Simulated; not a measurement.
{"formula": "Mg2Ge", "space_group": "Fm-3m", "property": "Seebeck coefficient against doping and temperature", "of": {"carriers": "electrons"}, "method": {"name": "Boltzmann equation at a constant relaxation time, on r²SCAN's bands with spin–orbit coupling", "program": "The DFT code and BoltzTraP2 26.3.1", "known_error": "In our tests on 18 doped crystals with gaps under 1 eV in r²SCAN, it missed 76 measured coefficients by 24 μV/K in the median, and nine in ten by under 100."}, "notes": ["BoltzTraP2 interpolated the bands from 198 k-points that symmetry leaves distinct, and misses further points near the edges by about 1 meV.", "The undoped values hang on the gap, and the coefficient above all on the assumption that electrons and holes have the same relaxation time. At 300 K they hold only for a perfect crystal, since a real one's defects can outnumber so few carriers.", "Each mass is that of one parabolic band with as many electrons and the same conductivity or Seebeck coefficient. Those are of the electrons alone, and count the undoped crystal's own among them.", "While one sign of carrier conducts, the coefficient depends on how the relaxation time changes with energy, and not on its length. The second set of values has scattering in proportion to the density of states, which in doped crystals missed measurements by more, nearly always falling short, and sometimes had the wrong sign.", "Doping only moves the Fermi level in the static crystal's bands, which is crude at 10²¹ per cm³. Phonon drag and polarons are left out, and whether the crystal can be so doped or so heated isn't calculated."], "caution": "Some of these results are doubtful; see the notes after them.", "structure": {"cell": {"a": 6.367}, "sites": [["Mg", "8c", 0.25, 0.25, 0.25], ["Ge", "4a", 0, 0, 0]], "relaxed_in": "r²SCAN", "starting_structure": "a measured one from the Crystallography Open Database"}, "values": {"net_doping_per_cm3": [1e+18, 1e+19, 1e+20, 1e+21], "seebeck_coefficient_microvolt_per_K": {"300 K": [-422, -230, -82, -31], "600 K": [-208, -313, -152, -62], "900 K": [-60, -186, -204, -92]}, "seebeck_coefficient_with_scattering_by_density_of_states_microvolt_per_K": {"300 K": [-367, -180, -45, -14], "600 K": [-301, -259, -95, -26], "900 K": [-187, -223, -137, -40]}, "conductivity_over_relaxation_time_1e18_per_ohm_m_s": {"300 K": [0.11, 1.0, 9.4, 77], "600 K": [0.24, 0.99, 9.0, 77], "900 K": [1.4, 1.7, 8.8, 78]}, "undoped_seebeck_coefficient_microvolt_per_K": {"300 K": -166, "600 K": -71, "900 K": -42}, "undoped_seebeck_coefficient_with_scattering_by_density_of_states_microvolt_per_K": {"300 K": -384, "600 K": -246, "900 K": -180}, "undoped_conductivity_over_relaxation_time_1e18_per_ohm_m_s": {"300 K": 0.0018, "600 K": 0.21, "900 K": 1.4}, "undoped_carriers_of_each_sign_per_cm3": {"300 K": 1.1e+16, "600 K": 1.3e+18, "900 K": 9.1e+18}, "fermi_level_above_the_conduction_band_bottom_eV": {"300 K": [-0.06, 0.0, 0.12, 0.45], "600 K": [-0.15, -0.06, 0.1, 0.44], "900 K": [-0.15, -0.11, 0.06, 0.43]}, "conductivity_mass_in_electron_masses": {"300 K": [0.27, 0.27, 0.3, 0.36], "600 K": [0.29, 0.29, 0.31, 0.36], "900 K": [0.31, 0.31, 0.33, 0.36]}, "seebeck_mass_in_electron_masses": {"300 K": [0.57, 0.58, 0.62, 1.0], "600 K": [0.62, 0.62, 0.67, 1.0], "900 K": [0.7, 0.7, 0.74, 1.1]}, "highest_power_factor_over_relaxation_time_1e10_W_per_m_K2_s": {"300 K": 7.3, "600 K": 29, "900 K": 65}, "doping_at_that_power_factor_per_cm3": {"300 K": 1e+21, "600 K": 1e+21, "900 K": 1e+21}, "seebeck_coefficient_at_that_power_factor_microvolt_per_K": {"300 K": -31, "600 K": -62, "900 K": -92}, "with_a_coefficient_of_at_least_100_microvolt_per_K": {"highest_power_factor_over_relaxation_time_1e10_W_per_m_K2_s": {"300 K": 6.9, "600 K": 23, "900 K": 61}, "doping_at_that_power_factor_per_cm3": {"300 K": 4e+19, "600 K": 3e+20, "900 K": 8e+20}, "seebeck_coefficient_at_that_power_factor_microvolt_per_K": {"300 K": -131, "600 K": -101, "900 K": -101}}, "gap_of_these_bands_eV": 0.37}, "ground_state": {"method": "r²SCAN", "program": "dft", "energy_above_hull_meV_per_atom": 0, "magnetic_order": "none"}, "notes_on_the_results": {"notes": ["The undoped crystal's own electrons and holes change the coefficient by 10 μV/K or more up to 10¹⁹ per cm³ at 600 K and up to 10¹⁹ at 900 K, and the second set's often at heavier doping and lower temperature too. Those values hang on the gap, and on giving electrons and holes the same relaxation time. r²SCAN usually makes a gap too narrow. HSE06 gives these bands a gap of 0.44 eV.", "The bands have a gap of 0.37 eV, against a gap of 0.44 eV without spin–orbit coupling.", "Within 0.3 eV of their bottom, the conduction bands have minima at X (3 valleys). Valleys with a barrier of under 15 meV between them count as one.", "The highest power factor is sought among the dopings of 10¹⁷ to 10²¹ per cm³ that give the coefficient the carriers' own sign, and leave the Fermi level within 0.5 eV of the gap. At 300, 600 and 900 K it is still rising at one of those limits. At 300, 600 and 900 K its coefficient is under 100 μV/K in size, so the carriers' own conduction of heat would leave a poor thermoelectric.", "The remaining notes are on the crystal's structure and ground state.", "In r²SCAN, a gap as narrow as this crystal's is often half the real one, or less."]}, "run_times": {"this_property": ["r²SCAN+SOC single point with band energies, 4 runs (3 atoms, 7×7×7 k-mesh): from 5 s (bands at 15 k-points) to 12 s (bands at 96 k-points) on 4 vCPUs (AMD EPYC), summing to 35 s.", "BoltzTraP2, band interpolation and Boltzmann transport (3 atoms, 5 bands, 198 irreducible k-points): 13 s on 4 vCPUs (AMD EPYC).", "BoltzTraP2, band interpolation and search for valleys (3 atoms, 5 bands, 198 irreducible k-points): 11 s on 4 vCPUs (AMD EPYC).", "Together these used 3.9 vCPU-minutes."]}}